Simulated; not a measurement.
{"formula": "ScTe", "space_group": "P6_3/mmc", "property": "electron–phonon coupling and superconductivity", "method": {"name": "Harmonic phonons and their coupling to the electrons by linear response in r²SCAN, without spin–orbit coupling, and then the isotropic Eliashberg equations, with an assumed μ* of 0.13, the conventional value (arXiv:cond-mat/9604124), which we take at the phonons' root mean square energy", "program": "dft", "known_error": "In our tests on 39 superconductors it gave 0.3 to 5.5 times the measured transition temperature, and typically 1.3 times, on 20 its λ was typically 1.5 times the value inferred from experiment, and a few metals that hardly superconduct, or don't, got transitions of up to 12 K."}, "notes": ["The mesh of phonons stands for a supercell 12 Å wide. The electrons' smearing of 0.4 eV, with which the phonons were calculated, can hide a weak charge-density wave.", "A transition temperature of zero means that none was found down to 0.1 K."], "values": {"electron_phonon_coupling_lambda": 0.34, "lambda_by_the_element_that_moves": {"Sc": 0.17, "Te": 0.17}, "three_lowest_branches_share_of_lambda_percent": 36, "most_strongly_coupled_share_of_the_zone_that_gives_half_of_lambda_percent": 27, "superconducting_temperature_K": 0.0, "superconducting_temperature_at_other_mu_star_K": {"0.10": 0.2, "0.16": 0}, "superconducting_temperature_anisotropic_K": 0.0, "sommerfeld_coefficient_with_phonon_enhancement_mJ_per_K2_per_mol_of_formula_units": 4.2, "states_of_both_spins_at_fermi_level_per_eV_per_atom": 0.67, "plasma_energy_eV": 3.1, "root_mean_square_fermi_speed_1e6_m_per_s": 0.38, "coupling_weighted_logarithmic_mean_phonon_energy_meV": 15, "coupling_weighted_root_mean_square_phonon_energy_meV": 18, "lambda_times_mean_square_phonon_energy_meV2": 110, "phonon_energy_below_which_half_of_lambda_lies_meV": 15, "highest_phonon_energy_meV": 26}, "structure": {"cell": {"a": 4.116, "c": 6.902}, "sites": [["Sc", "2a", 0, 0, 0], ["Te", "2c", "1/3", "2/3", 0.25]], "relaxed_in": "r²SCAN+rVV10", "starting_structure": "a calculated one from the Materials Project"}, "ground_state": {"method": "r²SCAN+rVV10", "program": "dft", "energy_above_hull_meV_per_atom": 0, "magnetic_order": "none"}, "notes_on_the_results": {"notes": ["The values aren't for the structure given, but for the one to which it relaxes again in r²SCAN without dispersion forces, where its volume is 1.4% larger.", "With an eighth of the points on the mesh for the Fermi surface, λ comes out 3% higher. The full mesh's density of states is within 3% of the converged one. The phonons' own mesh wasn't refined. The phonons were calculated directly at only some of the wavevectors that would double the primitive cell, so an instability there could be missed. They are only interpolated at q = (0.5, 0, 0) and q = (0.5, 0, 0.5) in the reciprocal axes of the cell that is given.", "The remaining notes are on the crystal's structure and ground state.", "Another structure of this formula, a measured one (COD 2018282) in space group P6_3/mmc too but with its atoms arranged differently, lies 17 meV per atom above the crystal."]}, "run_times": {"this_property": ["r²SCAN single point (4 atoms, 144 k-points): 4 s on 4 vCPUs (AMD EPYC).", "r²SCAN relaxation (4 atoms, 486 k-points, 5 steps): 10 s on 4 vCPUs (AMD EPYC).", "r²SCAN relaxation (4 atoms, 2,560 k-points, 5 steps): 7 s on 16 vCPUs (AMD EPYC).", "r²SCAN DFPT electron–phonon coupling with its ground state, Boltzmann resistivity and Eliashberg equations (4 atoms, 486 k-points, 18-point q-mesh, 9,216-point fine k- and q-mesh): 16 min on 16 vCPUs (AMD EPYC).", "Together these used 4.4 vCPU-hours."]}}